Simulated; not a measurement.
{"formula": "AgIn2PSe2", "space_group": "I-4m2", "property": "point defect", "of": {"defect": "F on Se's site"}, "method": {"name": "HSE06 supercell at one k-point, with the atoms held where r²SCAN+rVV10 left them after a search in PBEsol, and corrected for its size", "program": "VASP 6.6.1, with our DFT code for the band gap and the permittivities, and pydefect 0.10.1 for the correction", "known_error": "Twenty donors' levels were 0.13 eV from measured ones on average, but the eight deeper than 0.1 eV were 0.3 off and the worst 1.2."}, "notes": ["Charges from +1 to −1 were calculated, in a supercell of 54 atoms whose images lie 12.5 Å apart. There, at one mean-value k-point, away from Γ, VASP relaxed eleven defect structures with PBEsol, and then, with r²SCAN+rVV10, the best at each charge that the defect held. A relaxation stops, often at its first step in the second functional, once it is predicted to gain under 4 meV more in the first or 8 meV in the second, and that gain is counted. One that runs out of steps may have up to 50 meV left. The size correction (after Kumagai and Oba) uses a static permittivity of 10.1 to 11.3 by axis, from our DFT code's perturbation theory with r²SCAN. That functional gives this crystal a direct gap of only 0.37 eV, so the permittivity is a rough one, from a coarse k-mesh that avoids the points of high symmetry.", "Only the nearest neighbours are listed, so longer bonds may be left out.", "A shallow level's depth isn't the hybrid's own, since the model takes its mass and permittivity from the study in r²SCAN.", "The remaining notes are on the crystal's structure and ground state.", "r²SCAN+rVV10 puts Cu's and Ag's filled d levels too high, so such a compound's gap is typically 0.6 to 1.1 eV too narrow, and can close."], "values": {"host_band_gap_eV": 0.86, "stable_charges": [1, 0], "transition_levels": [{"charges": "+1/0", "above_valence_band_eV": 0.85, "below_conduction_band_eV": 0.01, "kind": "shallow donor"}]}, "structure": {"cell": {"a": 4.18, "c": 18.456}, "sites": [["Ag", "2a", 0, 0, 0], ["In", "4e", 0, 0, 0.3289], ["P", "2c", 0, 0.5, 0.25], ["Se", "4f", 0, 0.5, 0.5865]], "relaxed_in": "r²SCAN+rVV10", "starting_structure": "a calculated one, made by putting other elements into a structure from the Materials Project or the Crystallography Open Database and relaxing it with the learned potential PET-OMat"}, "ground_state": {"method": "r²SCAN+rVV10", "program": "our DFT code", "energy_above_hull_meV_per_atom": 16, "magnetic_order": "none"}, "notes_on_the_results": {"notes": ["VASP then ran HSE06 on three of the defect's structures and on the perfect cell, with the atoms held. Those are the states that were stable in r²SCAN or might become so, and the hybrid hasn't tested any other charge. The valence-band top is the perfect cell's highest level, moved by r²SCAN's step from its k-point to the true top, and the gap of 0.9 eV is HSE06's by our DFT code.", "As the Fermi level rises through the gap, the defect's charge goes from +1 to 0. (+1/0) is shallow: no deeper state of its electron was found, and a hydrogen-like model with a calculated band mass of 0.088 free-electron masses binds it by roughly 0.01 eV. No negative state was found to be stable in the gap (though the crossing (+1/−1) lies only 0.34 eV inside the conduction band).", "Counting from the valence-band top, the study from r²SCAN+rVV10's energies, in the same gap, has (+1/0) shallow, about 0.01 eV from the conduction-band bottom by a hydrogen-like model.", "At a charge of +1, it has 2 In at 2.19 Å, where Se had 2 In at 2.61 Å and 2 Ag at 2.63 Å (of which 2 Ag are now 3.81 to 4.01 Å away), and lies 1.0 Å off the site."]}, "run_times": {"this_property": ["Our DFT code, r²SCAN single point, 2 runs (6 atoms): 8 s (64 k-points) and 12 s (243 k-points) on 4 vCPUs (AMD EPYC).", "Our DFT code, r²SCAN single point with band energies, 4 runs (6 atoms): from 8 s (147 k-points, bands at 4 k-points) to 20 s (144 k-points, bands at 92 k-points) on 4 vCPUs (AMD EPYC), summing to 49 s.", "Our DFT code, HSE06 single point, 2 runs (6 atoms, 147 k-points): 35 to 42 s each on 16 vCPUs (AMD EPYC).", "Our DFT code, r²SCAN DFPT permittivity and Born charges with their ground state (6 atoms, 64 k-points): 3.1 min on 4 vCPUs (AMD EPYC).", "Our DFT code, r²SCAN DFPT Γ-point phonons with their ground state (6 atoms, 64 k-points): 12 min on 4 vCPUs (AMD EPYC).", "pydefect, finite-size charge corrections, 12 runs: 2 to 3 s each on 4 vCPUs, summing to 27 s.", "Its runs, timed or not, include those on the perfect crystal, and the semilocal search for the defect's structures."]}}